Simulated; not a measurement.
{"material": "amorphous SiO₂/largely crystalline HfO₂ with an oxide layer of 50% La and 50% Na", "family": "dipole layers between amorphous silica and largely crystalline hafnia", "design": {"dopant": "Na", "codopant": "La", "share": 50}, "added_cations_1e14_per_cm2": {"La": 3.63, "Na": 3.63}, "method": "Learned potentials made this structure. NEP89 quenched the two films, and PET-MAD relaxed them, and then, with every mass set to 25 u, melted the middle of the stack at 5000 K, held it at 3200 K for 4.5 ps, cooled it to 1400 K in 9 ps and then to 100 K, and relaxed it. r²SCAN at 500 eV (PAW, Γ point, dipole correction) then relaxed it for up to 12 steps, towards 0.12 eV/Å. Atoms tagged 0 stayed where the potentials put them, and those tagged 2 moved as one body. The undoped stacks' and crystalline oxides' values were calculated beforehand in the DFT code, with the same PAW files. A threshold shift is the vacuum step of a blank, which is the same stack with a layer of HfO₂, less this stack's.", "check_against_measurements": "This method missed its check: for six elements, differences between mean shifts were 0.32 V off, where 0.25 was allowed and predicting no change gives 0.44. That supports a large change's direction, and not its size. The other quantities are unchecked. No measured shift was compared for Na.", "limits": "There is no silicon channel, gate metal or fixed charge, and the layer was put at the interface by hand. The potentials have no explicit long-range electrostatics. PET-MAD's energies favour large dipoles more than r²SCAN's do, so it probably exaggerates differences between layers. The slab's free faces can set its gap. The melt's height is fixed by an assumed volume for each oxide, which the added thickness mostly repeats.", "note": "This is one small glass. Its step scatters from glass to glass by 0.6 to 1.2 V, depending on the layer, so only the mean of many is a prediction. A state's shares are as the DFT code divides it among the atoms, and another division would give other shares.", "zero_of_the_shifts": "The blank only adds HfO₂ to HfO₂, which should shift nothing, yet its vacuum step lies 0.26 ± 0.05 V from that of the stack with no layer, for an unknown cause. So the zero of these shifts is unsure by about that much, and those from the blank were mostly more negative than the measured ones.", "threshold_shift_of_all_cells_V": {"mean": -1.167, "standard_error": 0.083, "cells": 125, "mean_from_the_stack_with_no_layer": -0.897}, "r2SCAN": {"vacuum_step_hafnia_less_silica_eV": -0.134, "slab_gap_eV": 3.616, "highest_filled_state_shares": {"O": 0.94, "Si": 0.04, "Hf": 0.0, "Na": 0.02, "La": 0.0}, "lowest_empty_state_shares": {"O": 0.67, "Si": 0.27, "Hf": 0.0, "Na": 0.06, "La": 0.0}, "threshold_shift_V": -0.921, "largest_force_left_eV_per_angstrom": 0.106, "dopants": {"La": {"effective_coordination_number": 5.38, "oxygen_bond_angstrom": 2.392, "share_of_its_oxygens_on_Si": 0.32, "share_of_its_oxygens_on_Hf": 0.86}, "Na": {"effective_coordination_number": 4.96, "oxygen_bond_angstrom": 2.391, "share_of_its_oxygens_on_Si": 0.85, "share_of_its_oxygens_on_Hf": 0.45}}, "Si_O_Si_bridges": 41, "oxygens_on_one_Si": 14, "O_O_bonds": 0}, "structure_from_the_learned_potentials": {"cell_angstrom": [10.5, 10.5, 29.0], "elements": "O Si O O O Si Si Si Si O O Si O O Si O O Si O O O Si O O O O O Si Si Si O O O O O Si O Si O Si O O O Si Si O O O Si Si O O Si O Si O O O O O O Si O O Si O O O O O O Si Hf O O Hf O Hf O Hf O O Hf O Hf O O O O O Hf Hf Hf O O Hf O O O Hf O Hf O Hf O O O O Hf Hf Hf Hf O Hf O O O Hf O O O O O Hf O Hf O O O O Hf O O O O Hf O O O O O Hf O O Na O O La O O La O O Na Na O La O La Na", "tags": "0001011010000111101011011110001101000101110000011001111010000110010101112222112111222211111122212211222211112211122221122121221111122111212222111111111111111111", "positions_angstrom": [[9.705, 2.914, 5.582], [5.353, 4.503, 6.993], [2.316, 9.972, 6.107], [4.926, 2.642, 12.809], [0.91, 6.389, 7.922], [1.956, 2.123, 12.975], [6.708, 9.915, 11.487], [0.956, 6.766, 6.323], [2.068, 6.831, 14.844], [6.154, 0.969, 8.188], [7.594, 1.298, 6.02], [10.492, 2.656, 8.732], [0.578, 3.699, 7.637], [9.023, 7.652, 10.514], [6.348, 2.488, 12.146], [1.948, 4.77, 9.721], [2.328, 10.042, 10.345], [9.18, 1.547, 6.358], [6.85, 1.076, 11.407], [6.654, 5.392, 6.613], [1.745, 3.248, 11.804], [3.444, 10.213, 11.503], [1.204, 1.643, 9.11], [2.924, 0.964, 12.412], [2.34, 2.869, 14.369], [6.049, 9.354, 12.83], [0.286, 5.515, 11.663], [7.882, 5.614, 7.619], [3.874, 9.891, 6.643], [2.011, 6.292, 9.108], [3.002, 8.143, 15.078], [6.52, 6.279, 10.293], [5.508, 2.968, 6.476], [3.412, 8.984, 12.511], [10.183, 0.298, 6.009], [0.75, 9.684, 6.572], [4.953, 0.424, 5.94], [7.544, 7.488, 9.823], [9.308, 1.839, 7.957], [7.264, 7.874, 16.23], [10.264, 10.217, 10.492], [0.7, 8.867, 17.784], [0.666, 5.363, 5.5], [6.073, 1.426, 6.622], [3.725, 6.947, 6.805], [9.153, 5.271, 6.774], [5.13, 4.514, 8.614], [6.484, 3.694, 11.001], [0.896, 4.24, 10.895], [10.303, 4.247, 6.315], [4.221, 5.457, 6.348], [10.178, 3.42, 10.134], [1.062, 0.031, 9.542], [0.248, 8.257, 12.272], [6.37, 4.707, 9.781], [3.804, 10.355, 8.207], [1.158, 3.442, 17.297], [2.442, 7.147, 5.87], [4.506, 8.368, 6.568], [0.769, 9.697, 8.205], [0.193, 8.203, 6.106], [1.132, 6.909, 11.934], [4.912, 10.126, 10.636], [7.91, 7.113, 8.269], [4.909, 0.551, 9.157], [1.788, 7.187, 10.451], [7.689, 4.542, 8.84], [4.325, 1.866, 9.77], [3.37, 6.848, 8.402], [7.46, 2.659, 13.369], [6.106, 4.06, 15.761], [9.59, 8.951, 11.325], [0.838, 6.58, 23.061], [0.829, 2.578, 21.493], [0.837, 5.103, 21.678], [4.335, 1.326, 23.074], [9.504, 9.002, 19.875], [6.064, 10.432, 17.525], [2.587, 5.43, 23.494], [0.813, 2.765, 19.26], [2.338, 1.436, 19.359], [5.033, 6.399, 13.546], [6.085, 3.989, 21.967], [6.087, 0.178, 23.5], [0.834, 1.323, 23.073], [7.833, 10.357, 21.679], [7.414, 8.766, 17.661], [9.862, 1.546, 18.712], [4.226, 6.159, 18.023], [6.076, 8.972, 19.906], [7.666, 2.748, 15.435], [4.126, 2.56, 19.358], [7.836, 6.579, 23.064], [4.332, 7.827, 21.486], [0.835, 10.358, 21.672], [0.479, 2.342, 15.443], [2.584, 2.62, 23.448], [7.831, 2.58, 21.488], [2.624, 8.561, 19.734], [4.729, 8.215, 13.898], [6.088, 7.869, 23.441], [7.835, 1.328, 23.072], [4.336, 10.354, 21.685], [2.585, 3.988, 21.972], [9.628, 3.802, 19.9], [4.619, 1.044, 18.229], [2.591, 3.988, 19.723], [9.2, 1.304, 15.526], [6.085, 9.241, 21.969], [9.584, 9.244, 21.958], [2.662, 4.953, 17.592], [4.546, 7.721, 19.294], [0.561, 7.018, 15.259], [4.336, 6.574, 23.069], [2.579, 7.872, 23.439], [9.578, 2.624, 23.45], [7.831, 7.829, 21.479], [0.607, 7.705, 19.333], [2.094, 6.545, 13.18], [9.586, 5.434, 23.492], [4.335, 5.103, 21.678], [6.028, 8.602, 15.489], [9.586, 7.875, 23.429], [7.793, 7.746, 19.444], [4.332, 2.576, 21.489], [2.584, 9.24, 21.964], [9.331, 6.668, 18.799], [8.686, 8.202, 15.589], [1.292, 6.152, 18.269], [7.396, 0.786, 18.705], [6.049, 4.844, 17.776], [9.587, 0.18, 23.489], [6.086, 5.428, 23.492], [6.335, 6.372, 19.29], [4.571, 8.956, 17.752], [8.059, 2.553, 19.296], [2.581, 0.178, 23.493], [6.066, 3.539, 19.675], [7.835, 5.107, 21.676], [0.838, 7.829, 21.475], [6.082, 2.62, 23.443], [9.584, 3.991, 21.973], [1.135, 0.667, 16.266], [7.151, 6.328, 16.687], [9.191, 1.548, 12.097], [8.39, 9.708, 12.088], [4.296, 3.661, 17.664], [2.601, 10.188, 17.775], [7.768, 3.616, 17.628], [6.647, 1.012, 15.979], [4.429, 4.327, 14.22], [0.522, 1.501, 13.433], [9.488, 3.822, 15.366], [3.095, 3.125, 8.705], [7.678, 10.038, 14.326], [2.687, 5.507, 15.617], [9.476, 10.238, 17.253], [6.91, 8.95, 10.122], [9.697, 5.841, 16.586], [1.369, 9.675, 14.087]]}, "structure_after_r2SCAN": {"cell_angstrom": [10.5, 10.5, 29.0], "elements": "O Si O O O Si Si Si Si O O Si O O Si O O Si O O O Si O O O O O Si Si Si O O O O O Si O Si O Si O O O Si Si O O O Si Si O O Si O Si O O O O O O Si O O Si O O O O O O Si Hf O O Hf O Hf O Hf O O Hf O Hf O O O O O Hf Hf Hf O O Hf O O O Hf O Hf O Hf O O O O Hf Hf Hf Hf O Hf O O O Hf O O O O O Hf O Hf O O O O Hf O O O O Hf O O O O O Hf O O Na O O La O O La O O Na Na O La O La Na", "tags": "0001011010000111101011011110001101000101110000011001111010000110010101112222112111222211111122212211222211112211122221122121221111122111212222111111111111111111", "positions_angstrom": [[9.705, 2.914, 5.582], [5.353, 4.503, 6.993], [2.316, 9.972, 6.107], [4.906, 2.52, 12.721], [0.91, 6.389, 7.922], [1.942, 2.051, 12.889], [6.707, 9.896, 11.421], [0.956, 6.766, 6.323], [2.092, 6.778, 14.744], [6.154, 0.969, 8.188], [7.594, 1.298, 6.02], [10.492, 2.656, 8.732], [0.578, 3.699, 7.637], [9.014, 7.628, 10.513], [6.332, 2.425, 12.063], [1.95, 4.776, 9.72], [2.324, 10.02, 10.296], [9.18, 1.547, 6.358], [6.847, 1.042, 11.276], [6.654, 5.392, 6.613], [1.776, 3.212, 11.736], [3.437, 10.148, 11.455], [1.204, 1.643, 9.11], [2.921, 0.882, 12.375], [2.308, 2.779, 14.289], [6.023, 9.338, 12.747], [0.277, 5.499, 11.657], [7.882, 5.614, 7.619], [3.874, 9.891, 6.643], [2.011, 6.292, 9.108], [3.04, 8.076, 14.991], [6.518, 6.271, 10.288], [5.508, 2.968, 6.476], [3.387, 8.881, 12.403], [10.183, 0.298, 6.009], [0.75, 9.684, 6.572], [4.953, 0.424, 5.94], [7.541, 7.474, 9.815], [9.308, 1.839, 7.957], [7.246, 7.707, 16.043], [10.251, 10.198, 10.476], [0.693, 8.712, 17.574], [0.666, 5.363, 5.5], [6.073, 1.426, 6.622], [3.725, 6.947, 6.805], [9.153, 5.271, 6.774], [5.13, 4.514, 8.614], [6.459, 3.673, 10.97], [0.898, 4.232, 10.887], [10.303, 4.247, 6.315], [4.221, 5.457, 6.348], [10.172, 3.427, 10.122], [1.049, 0.031, 9.538], [0.238, 8.239, 12.261], [6.367, 4.703, 9.775], [3.804, 10.355, 8.207], [1.119, 3.313, 17.102], [2.442, 7.147, 5.87], [4.506, 8.368, 6.568], [0.769, 9.697, 8.205], [0.193, 8.203, 6.106], [1.126, 6.898, 11.907], [4.896, 10.092, 10.583], [7.91, 7.113, 8.269], [4.909, 0.551, 9.157], [1.747, 7.202, 10.42], [7.689, 4.542, 8.84], [4.347, 1.872, 9.77], [3.37, 6.848, 8.402], [7.454, 2.57, 13.257], [6.068, 3.938, 15.579], [9.587, 8.93, 11.31], [0.809, 6.417, 22.847], [0.8, 2.415, 21.279], [0.809, 4.94, 21.463], [4.307, 1.163, 22.859], [9.476, 8.843, 19.655], [6.058, 10.256, 17.399], [2.558, 5.267, 23.279], [0.779, 2.613, 19.063], [2.306, 1.288, 19.132], [5.042, 6.318, 13.401], [6.056, 3.827, 21.753], [6.059, 0.015, 23.286], [0.805, 1.16, 22.859], [7.805, 10.194, 21.465], [7.42, 8.597, 17.463], [9.831, 1.429, 18.466], [4.204, 5.983, 17.856], [6.059, 8.821, 19.68], [7.639, 2.615, 15.334], [4.094, 2.393, 19.152], [7.807, 6.416, 22.85], [4.303, 7.664, 21.272], [0.807, 10.195, 21.458], [0.436, 2.218, 15.314], [2.556, 2.457, 23.233], [7.802, 2.417, 21.273], [2.603, 8.416, 19.522], [4.73, 8.122, 13.768], [6.059, 7.706, 23.227], [7.806, 1.165, 22.857], [4.308, 10.192, 21.47], [2.557, 3.825, 21.757], [9.594, 3.647, 19.691], [4.607, 0.861, 18.078], [2.555, 3.84, 19.512], [9.169, 1.163, 15.352], [6.056, 9.078, 21.755], [9.556, 9.081, 21.743], [2.629, 4.793, 17.442], [4.522, 7.562, 19.096], [0.578, 7.006, 15.088], [4.307, 6.411, 22.854], [2.55, 7.709, 23.224], [9.549, 2.461, 23.235], [7.802, 7.666, 21.264], [0.591, 7.566, 19.128], [2.154, 6.502, 13.08], [9.558, 5.272, 23.277], [4.306, 4.94, 21.464], [6.018, 8.473, 15.335], [9.557, 7.712, 23.214], [7.776, 7.568, 19.239], [4.303, 2.413, 21.274], [2.555, 9.078, 21.749], [9.317, 6.526, 18.565], [8.655, 8.004, 15.367], [1.273, 6.017, 18.071], [7.404, 0.606, 18.56], [6.007, 4.685, 17.608], [9.558, 0.017, 23.275], [6.057, 5.265, 23.278], [6.312, 6.207, 19.106], [4.564, 8.774, 17.552], [8.031, 2.392, 19.102], [2.552, 0.015, 23.278], [6.036, 3.386, 19.472], [7.806, 4.944, 21.462], [0.809, 7.666, 21.261], [6.054, 2.458, 23.228], [9.555, 3.829, 21.758], [1.115, 0.509, 16.051], [7.12, 6.17, 16.512], [9.146, 1.51, 12.048], [8.37, 9.684, 12.044], [4.26, 3.488, 17.46], [2.598, 10.026, 17.548], [7.719, 3.436, 17.424], [6.628, 0.857, 15.862], [4.394, 4.242, 14.086], [0.496, 1.433, 13.277], [9.446, 3.694, 15.206], [3.094, 3.126, 8.756], [7.667, 9.939, 14.242], [2.672, 5.429, 15.48], [9.456, 10.077, 17.088], [6.912, 8.941, 10.059], [9.693, 5.746, 16.348], [1.327, 9.6, 14.047]]}, "run_times": ["melt and quench of 2 cells with the learned potential PET-MAD, 64 runs (160 atoms): 2,275 to 6,032 s each on 4 vCPUs (AMD EPYC, Intel Xeon).", "r²SCAN relaxation, 125 runs (160 atoms): 146 to 963 s each on 16 vCPUs (AMD EPYC, Intel Xeon).", "HSE06 single point, 4 runs (160 atoms): 442 to 851 s each on 16 vCPUs (AMD EPYC, Intel Xeon)."]}